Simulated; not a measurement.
{"formula": "Ti3Zn2Sn", "space_group": "Cmmm", "property": "plasma frequency and Fermi velocity", "method": {"name": "r²SCAN", "program": "The DFT code and BoltzTraP2 26.3.1", "known_error": "In our tests on 28 metals, its plasma frequencies missed the measured ones by 13% in the median and were mostly too high, most of all in the magnets Fe and FeSn, at 1.7 and 2.6 times the measured."}, "notes": ["BoltzTraP2 interpolated the bands from 484 irreducible k-points. The sums over the Fermi surface are at 300 K, without spin–orbit coupling. The plasma frequency is Drude's, unscreened. All electrons are taken to have one mean free path λ, which isn't calculated. Correlations that make electrons heavier are left out.", "These are the figures of the magnetic order that is given, and can change much with that order.", "The remaining notes are on the crystal's structure and ground state.", "r²SCAN can give a metal moments that are too large, or that the real one lacks, and can choose the wrong order."], "structure": {"cell": {"a": 4.018, "b": 12.047, "c": 4.154}, "sites": [["Ti", "2a", 0, 0, 0], ["Ti", "4i", 0, 0.3281, 0], ["Zn", "4j", 0, 0.1744, 0.5], ["Sn", "2c", 0.5, 0, 0.5]], "relaxed_in": "r²SCAN", "starting_structure": "a calculated one from the Alexandria database"}, "values": {"plasma_frequency_eV": 3.16, "rms_fermi_velocity_1e5_m_per_s": 5.2, "resistivity_times_mean_free_path_1e-16_ohm_m2": 26.7, "lowest_plasma_frequency_eV": 2.36, "highest_plasma_frequency_eV": 3.66, "resistivity_times_mean_free_path_along_best_axis_1e-16_ohm_m2": 20.0, "resistivity_times_mean_free_path_along_worst_axis_1e-16_ohm_m2": 44.6}, "ground_state": {"method": "r²SCAN", "program": "dft", "energy_above_hull_meV_per_atom": 40, "magnetic_order": "antiferromagnetic"}, "notes_on_the_results": {"notes": ["The plasma frequency is 3.66 eV along a, 3.30 along b and 2.36 along c, with a root mean square of 3.16. On their own k-mesh, these sums have 0.24 states per eV and atom at the Fermi level.", "The resistivity times λ is 20.0 × 10⁻¹⁶ Ω m² along a, 24.9 along b and 44.6 along c, with a harmonic mean of 26.7."]}, "run_times": {"this_property": ["r²SCAN single point with band energies, 5 runs (12 atoms, 432 k-points, spin-polarised): from 26 s (bands at 81 k-points) to 55 s (bands at 320 k-points) on 16 vCPUs (AMD EPYC), summing to 3.5 min.", "BoltzTraP2, band interpolation and Boltzmann transport, 3 runs (12 atoms, 16 bands): from 8 s (81 irreducible k-points) to 12 s (484 irreducible k-points) on 4 vCPUs (AMD EPYC), summing to 29 s.", "Together these used 58 vCPU-minutes."]}}